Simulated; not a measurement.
{"material": "amorphous SiO₂/largely crystalline HfO₂ with an oxide layer of 50% Ag and 50% Lu, at 10.9×10¹⁴ cations/cm²", "family": "thinner and thicker dipole layers between amorphous silica and largely crystalline hafnia", "design": {"dopant": "Lu", "codopant": "Ag", "share": 50, "cations": 12}, "added_cations_1e14_per_cm2": {"Ag": 5.44, "Lu": 5.44}, "method": "Learned potentials made this structure. NEP89 quenched the two films, and PET-MAD relaxed them, and then, with every mass set to 25 u, melted the middle of the stack at 5000 K, held it at 3200 K for 4.5 ps, cooled it to 1400 K in 9 ps and then to 100 K, and relaxed it. r²SCAN at 500 eV (PAW, Γ point, dipole correction) then relaxed it for up to 12 steps, towards 0.12 eV/Å. Atoms tagged 0 stayed where the potentials put them, and those tagged 2 moved as one body. The undoped stacks' and crystalline oxides' values were calculated beforehand in the DFT code, with the same PAW files. A threshold shift is the vacuum step of a blank, which is the same stack with a layer of HfO₂, less this stack's. The blank's layer has as many cations as this one. What HSE06 adds to the blank is taken from a blank with eight. No cell was tested for whether bonds still join the silica to the hafnia.", "check_against_measurements": "At this dose the method failed its check. With La, Al and Y, mean shifts from the blank were 0.37 V off, where predicting no shift gives 0.29, though the three came out in the measured order. From the stack with no layer, which wasn't the check's zero, they were 0.20 V off. The measured values were interpolated or scaled from other doses, and the other elements and quantities are unchecked at this one. No measured shift was compared for Ag. No measured shift was compared for Lu.", "limits": "There is no silicon channel, gate metal or fixed charge, and the layer was put at the interface by hand. The potentials have no explicit long-range electrostatics. PET-MAD's energies favour large dipoles more than r²SCAN's do, so it probably exaggerates differences between layers. The slab's free faces can set its gap. The melt's height is fixed by an assumed volume for each oxide, which the added thickness mostly repeats.", "note": "This is one small glass. Its step scatters from glass to glass by 0.6 to 1.2 V, depending on the layer, so only the mean of many is a prediction. A state's shares are as the DFT code divides it among the atoms, and another division would give other shares.", "zero_of_the_shifts": "The blank only adds HfO₂ to HfO₂, which should shift nothing, yet its vacuum step lies 0.41 ± 0.05 V from that of the stack with no layer, for an unknown cause. So the zero of these shifts is unsure by about that much, and those from the blank were mostly more negative than the measured ones.", "threshold_shift_of_all_cells_V": {"mean": -1.001, "standard_error": 0.092, "cells": 122, "mean_from_the_stack_with_no_layer": -0.573}, "r2SCAN": {"vacuum_step_hafnia_less_silica_eV": -2.136, "slab_gap_eV": 2.548, "highest_filled_state_shares": {"Si": 0.02, "O": 0.33, "Hf": 0.0, "Ag": 0.64, "Lu": 0.01}, "lowest_empty_state_shares": {"Si": 0.0, "O": 0.44, "Hf": 0.29, "Ag": 0.25, "Lu": 0.01}, "threshold_shift_V": 0.707, "largest_force_left_eV_per_angstrom": 0.093, "dopants": {"Ag": {"effective_coordination_number": 3.52, "oxygen_bond_angstrom": 2.293, "share_of_its_oxygens_on_Si": 0.5, "share_of_its_oxygens_on_Hf": 0.6}, "Lu": {"effective_coordination_number": 5.25, "oxygen_bond_angstrom": 2.216, "share_of_its_oxygens_on_Si": 0.61, "share_of_its_oxygens_on_Hf": 0.58}}, "Si_O_Si_bridges": 37, "oxygens_on_one_Si": 23, "O_O_bonds": 0}, "structure_from_the_learned_potentials": {"cell_angstrom": [10.5, 10.5, 30.0], "elements": "Si Si O O O Si O Si Si O O Si O O Si O O O O O O Si O O Si Si Si Si O O O Si O O O O Si O Si O O O O O Si O O O Si O O Si O Si O O Si O O O Si O Si O O O O O Si O Si O O O O Hf O Hf O Hf O O Hf O Hf Hf O O Hf O O O Hf O Hf O Hf O O O Hf O Hf O Hf Hf O Hf O O O O O O O O O O O O Hf O O O O Hf Hf O O Hf O O O Hf Hf Hf O Hf O O Hf O O O Ag O O O O Ag Ag O Lu O Ag Lu Lu O Lu O O Ag Lu Ag Lu O O O", "tags": "011011000100011110110110101111011001110111111100100100111010000011000100212111112222122221121212211111221112212111212121221212121222212221112211111111111111111111111111", "positions_angstrom": [[5.265, 9.789, 6.27], [7.514, 5.803, 9.309], [2.21, 6.118, 14.31], [4.364, 3.748, 6.675], [8.572, 5.337, 10.447], [2.702, 4.59, 14.326], [2.082, 4.79, 7.326], [4.171, 7.804, 8.283], [0.012, 1.104, 6.997], [5.764, 8.698, 11.894], [4.382, 6.175, 8.003], [0.307, 8.926, 6.005], [2.952, 1.602, 7.48], [1.806, 8.552, 15.476], [10.476, 7.914, 10.908], [6.272, 4.011, 12.866], [7.011, 5.986, 15.061], [5.263, 8.869, 7.648], [0.088, 3.882, 11.387], [7.031, 2.617, 10.7], [6.665, 4.502, 8.796], [5.354, 7.482, 10.96], [1.82, 2.938, 9.191], [0.81, 10.486, 6.109], [2.82, 9.623, 16.203], [8.231, 9.89, 6.242], [1.942, 10.337, 11.402], [6.909, 6.835, 16.427], [3.656, 4.211, 13.077], [3.586, 8.471, 17.232], [0.596, 0.721, 8.495], [6.832, 2.469, 12.321], [1.49, 3.515, 14.377], [3.448, 6.298, 5.634], [4.139, 8.991, 5.344], [9.699, 8.029, 12.333], [7.406, 9.793, 15.763], [4.878, 6.256, 11.974], [2.056, 1.378, 8.813], [3.147, 9.829, 12.355], [9.331, 8.33, 9.811], [0.879, 0.795, 12.14], [6.548, 6.884, 10.033], [5.719, 1.414, 12.701], [10.172, 4.978, 10.339], [2.738, 1.58, 20.372], [1.498, 8.148, 5.214], [10.365, 4.466, 8.802], [0.064, 3.776, 15.508], [6.758, 9.815, 5.584], [2.825, 8.132, 7.425], [5.97, 3.348, 9.702], [8.307, 6.558, 8.095], [2.994, 7.885, 5.817], [4.176, 7.916, 9.895], [2.635, 0.542, 10.061], [4.895, 4.642, 12.159], [8.932, 0.849, 6.634], [1.207, 8.946, 10.864], [9.318, 9.075, 5.316], [3.603, 5.219, 6.895], [0.397, 2.699, 6.887], [4.455, 2.186, 7.282], [5.073, 0.924, 6.444], [4.833, 3.99, 10.68], [0.469, 6.402, 10.572], [5.297, 2.321, 8.681], [10.45, 8.149, 7.424], [1.056, 3.74, 7.995], [6.568, 8.473, 16.501], [9.045, 8.014, 8.253], [8.076, 9.159, 7.675], [2.082, 5.661, 24.726], [5.525, 5.04, 20.899], [9.077, 5.661, 24.722], [10.313, 0.738, 17.189], [10.381, 9.889, 18.856], [3.746, 10.388, 20.548], [9.662, 4.219, 14.2], [7.449, 0.346, 20.686], [9.07, 2.852, 24.782], [2.076, 0.41, 24.732], [0.328, 1.702, 24.36], [0.332, 0.449, 22.776], [9.761, 5.548, 17.734], [9.084, 9.54, 23.262], [9.082, 0.412, 24.734], [0.327, 3.175, 22.974], [3.829, 6.951, 24.358], [7.907, 4.647, 18.882], [5.642, 10.0, 21.206], [5.579, 8.101, 24.785], [7.424, 5.766, 20.465], [5.575, 0.41, 24.718], [0.288, 0.4, 20.55], [7.337, 0.444, 22.776], [2.08, 4.288, 23.255], [0.198, 4.359, 19.154], [9.035, 4.483, 21.192], [6.869, 7.457, 19.534], [3.626, 6.102, 20.546], [6.83, 2.097, 19.839], [9.074, 4.286, 23.256], [7.315, 5.697, 22.776], [0.367, 5.672, 20.737], [6.22, 1.584, 17.881], [2.162, 4.425, 21.042], [5.572, 4.29, 23.259], [2.082, 2.853, 24.783], [9.095, 9.627, 21.069], [2.079, 8.103, 24.784], [4.7, 0.031, 18.728], [1.932, 9.699, 21.12], [9.163, 1.638, 20.882], [7.334, 8.421, 22.973], [8.463, 1.715, 17.915], [5.574, 5.659, 24.737], [0.887, 4.826, 16.507], [3.817, 0.442, 22.771], [0.484, 7.112, 17.682], [5.58, 9.532, 23.255], [5.572, 2.851, 24.783], [1.828, 6.966, 20.633], [3.83, 8.417, 22.965], [8.928, 9.825, 16.413], [3.824, 1.701, 24.352], [4.789, 4.446, 17.278], [3.826, 3.165, 22.958], [4.212, 7.996, 19.958], [7.328, 6.95, 24.36], [0.332, 8.421, 22.963], [0.334, 5.698, 22.771], [7.322, 3.171, 22.964], [8.991, 2.959, 19.389], [0.332, 6.954, 24.354], [2.081, 9.539, 23.257], [3.833, 5.694, 22.774], [5.421, 8.607, 18.48], [0.404, 1.873, 18.948], [5.662, 6.328, 17.346], [7.325, 1.704, 24.354], [9.084, 8.101, 24.786], [7.146, 9.936, 18.863], [9.384, 6.714, 19.851], [4.855, 2.757, 20.721], [10.48, 2.133, 15.769], [8.356, 6.901, 17.145], [9.099, 4.1, 16.513], [6.531, 0.546, 16.258], [0.3, 8.713, 14.023], [2.772, 7.759, 12.989], [7.152, 9.541, 14.216], [2.156, 6.69, 16.447], [6.303, 3.293, 16.621], [7.913, 9.473, 11.961], [7.655, 3.871, 14.901], [8.81, 8.462, 18.706], [8.206, 2.335, 13.16], [2.223, 3.202, 19.157], [3.584, 4.597, 15.752], [1.783, 0.146, 16.968], [1.872, 8.557, 18.903], [5.021, 10.122, 13.415], [8.299, 6.912, 13.534], [10.454, 2.556, 12.873], [4.367, 2.762, 18.284], [3.922, 10.22, 15.227], [3.394, 5.246, 18.691]]}, "structure_after_r2SCAN": {"cell_angstrom": [10.5, 10.5, 30.0], "elements": "Si Si O O O Si O Si Si O O Si O O Si O O O O O O Si O O Si Si Si Si O O O Si O O O O Si O Si O O O O O Si O O O Si O O Si O Si O O Si O O O Si O Si O O O O O Si O Si O O O O Hf O Hf O Hf O O Hf O Hf Hf O O Hf O O O Hf O Hf O Hf O O O Hf O Hf O Hf Hf O Hf O O O O O O O O O O O O Hf O O O O Hf Hf O O Hf O O O Hf Hf Hf O Hf O O Hf O O O Ag O O O O Ag Ag O Lu O Ag Lu Lu O Lu O O Ag Lu Ag Lu O O O", "tags": "011011000100011110110110101111011001110111111100100100111010000011000100212111112222122221121212211111221112212111212121221212121222212221112211111111111111111111111111", "positions_angstrom": [[5.265, 9.789, 6.27], [7.518, 5.798, 9.301], [2.223, 6.111, 14.242], [4.364, 3.748, 6.675], [8.562, 5.327, 10.447], [2.728, 4.588, 14.258], [2.082, 4.79, 7.326], [4.171, 7.804, 8.283], [0.012, 1.104, 6.997], [5.82, 8.68, 11.864], [4.382, 6.175, 8.003], [0.307, 8.926, 6.005], [2.952, 1.602, 7.48], [1.858, 8.536, 15.379], [10.464, 7.926, 10.907], [6.294, 4.011, 12.817], [6.962, 6.019, 14.958], [5.263, 8.869, 7.648], [0.085, 3.852, 11.361], [7.062, 2.61, 10.66], [6.665, 4.502, 8.796], [5.368, 7.475, 10.936], [1.822, 2.936, 9.19], [0.81, 10.486, 6.109], [2.836, 9.641, 16.092], [8.231, 9.89, 6.242], [1.961, 10.311, 11.36], [6.902, 6.878, 16.317], [3.674, 4.189, 13.018], [3.608, 8.517, 17.139], [0.596, 0.721, 8.495], [6.852, 2.473, 12.274], [1.528, 3.506, 14.335], [3.448, 6.298, 5.634], [4.139, 8.991, 5.344], [9.668, 8.119, 12.308], [7.437, 9.818, 15.644], [4.903, 6.254, 11.956], [2.056, 1.378, 8.813], [3.173, 9.807, 12.306], [9.325, 8.341, 9.806], [0.9, 0.774, 12.096], [6.55, 6.884, 10.003], [5.742, 1.412, 12.628], [10.162, 4.971, 10.34], [2.705, 1.656, 20.221], [1.498, 8.148, 5.214], [10.365, 4.466, 8.802], [0.1, 3.804, 15.428], [6.758, 9.815, 5.584], [2.825, 8.132, 7.425], [5.984, 3.343, 9.683], [8.307, 6.558, 8.095], [2.994, 7.885, 5.817], [4.174, 7.917, 9.896], [2.655, 0.526, 10.035], [4.914, 4.643, 12.117], [8.932, 0.849, 6.634], [1.22, 8.927, 10.826], [9.318, 9.075, 5.316], [3.603, 5.219, 6.895], [0.397, 2.699, 6.887], [4.455, 2.186, 7.282], [5.073, 0.924, 6.444], [4.845, 3.981, 10.652], [0.438, 6.4, 10.609], [5.297, 2.321, 8.681], [10.45, 8.149, 7.424], [1.056, 3.74, 7.995], [6.576, 8.517, 16.384], [9.045, 8.014, 8.253], [8.076, 9.159, 7.675], [2.084, 5.748, 24.577], [5.535, 5.129, 20.744], [9.08, 5.748, 24.573], [10.324, 0.769, 17.059], [10.382, 9.957, 18.741], [3.751, 10.488, 20.4], [9.708, 4.276, 14.126], [7.462, 0.422, 20.54], [9.073, 2.938, 24.633], [2.079, 0.497, 24.583], [0.331, 1.789, 24.211], [0.335, 0.536, 22.627], [9.786, 5.611, 17.61], [9.087, 9.627, 23.113], [9.085, 0.499, 24.584], [0.33, 3.262, 22.824], [3.832, 7.037, 24.209], [7.897, 4.724, 18.751], [5.648, 10.074, 21.056], [5.582, 8.187, 24.636], [7.442, 5.852, 20.317], [5.578, 0.497, 24.569], [0.308, 0.498, 20.398], [7.34, 0.53, 22.627], [2.083, 4.375, 23.106], [0.194, 4.421, 19.037], [9.04, 4.564, 21.052], [6.902, 7.548, 19.397], [3.642, 6.168, 20.389], [6.847, 2.172, 19.69], [9.077, 4.373, 23.107], [7.318, 5.784, 22.627], [0.375, 5.75, 20.593], [6.238, 1.606, 17.738], [2.157, 4.487, 20.895], [5.575, 4.377, 23.11], [2.084, 2.94, 24.634], [9.098, 9.719, 20.941], [2.082, 8.19, 24.635], [4.703, 0.102, 18.589], [1.941, 9.777, 20.977], [9.183, 1.722, 20.729], [7.336, 8.508, 22.824], [8.472, 1.735, 17.79], [5.577, 5.745, 24.588], [0.936, 4.82, 16.452], [3.82, 0.528, 22.622], [0.515, 7.162, 17.562], [5.583, 9.619, 23.106], [5.575, 2.938, 24.634], [1.852, 7.024, 20.541], [3.833, 8.504, 22.816], [8.941, 9.829, 16.329], [3.827, 1.788, 24.203], [4.843, 4.482, 17.164], [3.829, 3.252, 22.808], [4.238, 8.041, 19.835], [7.331, 7.037, 24.211], [0.335, 8.508, 22.814], [0.336, 5.785, 22.622], [7.325, 3.258, 22.814], [8.988, 3.026, 19.224], [0.335, 7.041, 24.205], [2.084, 9.626, 23.108], [3.836, 5.781, 22.625], [5.437, 8.673, 18.357], [0.413, 1.941, 18.776], [5.671, 6.384, 17.261], [7.328, 1.791, 24.205], [9.087, 8.188, 24.636], [7.148, 10.022, 18.719], [9.397, 6.782, 19.696], [4.861, 2.826, 20.563], [10.462, 2.148, 15.629], [8.365, 6.935, 16.998], [9.142, 4.115, 16.441], [6.563, 0.581, 16.11], [0.303, 8.644, 14.002], [2.768, 7.739, 12.911], [7.236, 9.546, 14.094], [2.23, 6.69, 16.382], [6.344, 3.336, 16.511], [7.92, 9.654, 11.763], [7.699, 3.926, 14.792], [8.813, 8.53, 18.533], [8.216, 2.346, 13.127], [2.224, 3.295, 18.996], [3.628, 4.611, 15.664], [1.78, 0.164, 16.826], [1.871, 8.625, 18.792], [5.046, 10.113, 13.336], [8.143, 7.083, 13.43], [10.468, 2.524, 12.854], [4.387, 2.822, 18.172], [3.949, 10.256, 15.147], [3.385, 5.325, 18.532]]}, "run_times": ["melt and quench of 2 cells with the learned potential PET-MAD, 64 runs (168 atoms): 2,308 to 5,326 s each on 4 vCPUs (AMD EPYC, Intel Xeon).", "r²SCAN relaxation, 125 runs (168 atoms): 147 to 1,434 s each on 16 vCPUs (AMD EPYC, Intel Xeon).", "HSE06 single point, 4 runs (168 atoms): 546 to 1,213 s each on 16 vCPUs (AMD EPYC, Intel Xeon)."]}